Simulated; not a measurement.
{"formula": "Rh3PtGa2", "space_group": "Pmc2_1", "property": "optical response and colour of a metal", "method": {"name": "r²SCAN", "program": "dft", "known_error": "In our tests on 21 metals, its reflectance near 633 nm missed the measured one by 4 percentage points in the median, but by 19 to 28 in copper, TiN and AuAl₂, and in an earlier test by 38 in VN."}, "notes": ["The spectrum is that of independent particles, without local fields or spin–orbit coupling. The free electrons' damping isn't calculated, but taken as 0.1 eV. The transitions between bands are smeared by 0.1 eV, and their lifetimes, which would smooth peaks and dips, are left out.", "A reflectance is a flat surface's at normal incidence, and the colour is that of its mirror reflection in daylight. They and ε are means over polarisations. The film is free-standing and has that mean ε, and the sunlight is AM1.5G. The sphere is far smaller than the wavelength, and a value for a range is a mean over photon energy.", "The lowest plasmon is taken as the first energy at which ε₁ rises through zero with an ε₂ under 2, or under 5 if that zero is sharp. The strongest peak of energy loss can lie far higher. Over 8 eV ε₁ often grazes zero, so the plasmon can be many eV wide, and another zero could have counted. Its energy hasn't been tested against measurement."], "values": {"unscreened_plasma_energy_of_free_electrons_eV": 2.74, "least_unscreened_plasma_energy_over_polarisations_eV": 2.4, "polarisation_of_plasmon_and_onset": "along a", "lowest_plasmon_eV": 20.39, "interband_onset_eV": null, "reflectance_percent": {"450 nm": 58, "550 nm": 63, "633 nm": 65, "650 nm": 65}, "permittivity_at_633_nm": {"ε1": -8.4, "ε2": 28}, "interband_ε2": {"0.5 eV": 87, "0.75 eV": 63, "1 eV": 55, "1.25 eV": 44, "1.5 eV": 38, "2 eV": 27, "3 eV": 13, "5 eV": 6.8}, "plasmonic_quality_−ε1/ε2_at_633_nm": 0.29, "colour_CIELAB": {"L*": 84, "a*": -1, "b*": 5, "C*": 5}, "sunlight_absorbed_by_an_opaque_piece_percent": 35, "daylight_through_a_10_nm_film_percent": 19, "width_of_hyperbolic_range_eV": 0.0, "absorption_of_a_small_sphere_in_water_um2_per_um3": {"400 to 700 nm": 15, "700 to 1350 nm": 3.5}, "mean_interband_ε2_from_800_to_2500_nm": 54}, "structure": {"cell": {"a": 4.098, "b": 7.716, "c": 5.316}, "sites": [["Rh", "2a", 0, 0.0289, 0], ["Rh", "2a", 0, 0.3186, 0.3642], ["Rh", "2b", 0.5, 0.1807, 0.705], ["Pt", "2b", 0.5, 0.4687, 0.0712], ["Ga", "2a", 0, 0.344, 0.844], ["Ga", "2b", 0.5, 0.1451, 0.2299]], "relaxed_in": "r²SCAN", "starting_structure": "a calculated one from the Alexandria database"}, "ground_state": {"method": "r²SCAN", "program": "dft", "energy_above_hull_meV_per_atom": 0, "magnetic_order": "none"}, "notes_on_the_results": {"notes": ["The free electrons' plasma energy is 2.74 eV (3.0 along a, 2.4 along b and 2.7 along c). The plasmon is given for light polarised along a, where the crystal conducts best. That polarisation's ε₁ first rises through zero at 0.53 eV, but with an ε₂ of 59 that is too damped to count as a plasmon. The lowest zero that is sharp, or has little loss, is the plasmon at 20.39 eV.", "For light polarised along a, the ε₂ of the transitions between bands is already over 1 at 0.3 eV, the lowest energy that is looked at, so no onset is given. A clear window, in which it stays under 1 just above the plasmon, is looked for only where the plasmon lies under 5 eV.", "At 633 nm, depending on the polarisation, it reflects 63% along a, 67% along b and 65% along c, a contrast of 4 points.", "The absorption of a small sphere of it in water has no strong, clear peak between 0.5 and 5 eV, but rises to 60 μm² per μm³ by 5 eV. The sphere's plasmon needs ε₁ near −3.5 and a small ε₂.", "From 0.54 eV to 1.54 eV, ε₁ is negative for one polarisation and positive for another, and that is the widest of several such stretches. But to count as hyperbolic it has to be larger in size than ε₂ in both, and no such range is 0.05 eV wide. Within that stretch it comes nearest at 1.20 eV, where ε is 9.9 + 42i along a, −7.6 + 49i along b and −16 + 48i along c."]}, "run_times": {"this_property": ["r²SCAN single point with independent-particle optics (12 atoms, 336 k-points, 168-point k-mesh for the optics, 190 bands, k·p interpolation between the k-points): 2.5 min on 4 vCPUs (AMD EPYC)."]}}